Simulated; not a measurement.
{"formula": "LaYO3", "space_group": "C2", "property": "dielectric response", "method": {"name": "r²SCAN perturbation theory, at 0 K", "program": "dft", "known_error": "In our tests against measurements, in r²SCAN, electronic permittivities of main-group and closed-shell compounds were typically 4% too high (65 crystals), and static ones under 20 were 4% off (85, mostly measured at room temperature)."}, "notes": ["The indices and the reflectance, at normal incidence, hold well below the gap and above the vibrations, and the polarisability is by Clausius and Mossotti's relation. A single permittivity is a mean over directions, and the single index and the reflectance follow from the mean electronic permittivity. The principal indices are listed lowest first, and the birefringence is their spread.", "Tensors have x along a and y in the plane of a and b, and a Born tensor is that of the atom at its site's listed position, with a row for each direction of the field. An element's sites are numbered in the structure's order.", "The listed frequencies are harmonic, at Γ and transverse, with each degenerate set given once. Stability away from Γ wasn't calculated.", "The static permittivity is for a cell that keeps its shape, so it leaves out any part from a piezoelectric strain.", "The remaining notes are on the crystal's structure and ground state.", "The gap in r²SCAN is typically 20 to 30% too narrow, by our tests."], "caution": "The crystal's structure or ground state is in some doubt; see the notes after the results.", "values": {"static_permittivity": 15.3, "electronic_permittivity": 3.9, "ionic_permittivity": 11.4, "refractive_index": 1.98, "principal_refractive_indices": [1.974, 1.975, 1.978], "birefringence": 0.005, "reflectance_below_the_gap": 0.108, "electronic_polarisability_Å3_per_formula_unit": 9.76, "static_permittivity_tensor": [[15.5, 0, 0.1], [0, 15.1, 0], [0.1, 0, 15.3]], "electronic_permittivity_tensor": [[3.91, 0, 0.01], [0, 3.9, 0], [0.01, 0, 3.9]], "born_charges_e": [{"site": "La1", "mean": 3.97, "tensor": [[3.67, 0, 0.28], [0, 3.85, 0], [0.25, 0, 4.41]]}, {"site": "La2", "mean": 3.95, "tensor": [[4.45, 0, 0.24], [0, 3.86, 0], [0.27, 0, 3.54]]}, {"site": "La3", "mean": 3.95, "tensor": [[3.99, -0.31, -0.15], [-0.3, 3.81, 0.29], [-0.12, 0.34, 4.06]]}, {"site": "La4", "mean": 3.92, "tensor": [[4.06, 0.32, -0.2], [0.31, 3.73, -0.3], [-0.23, -0.27, 3.98]]}, {"site": "La5", "mean": 3.96, "tensor": [[3.88, 0.36, -0.06], [0.35, 4.16, 0.28], [-0.07, 0.21, 3.84]]}, {"site": "Y1", "mean": 3.62, "tensor": [[3.25, 0, 0.2], [0, 3.51, 0], [0.19, 0, 4.11]]}, {"site": "Y2", "mean": 3.62, "tensor": [[4.04, 0, 0.2], [0, 3.49, 0], [0.22, 0, 3.34]]}, {"site": "Y3", "mean": 3.8, "tensor": [[4.26, 0.01, 0.05], [-0.1, 3.8, 0.69], [-0.03, 0.7, 3.34]]}, {"site": "Y4", "mean": 3.8, "tensor": [[3.33, 0.71, -0.01], [0.69, 3.81, -0.09], [0.06, 0.01, 4.26]]}, {"site": "Y5", "mean": 3.62, "tensor": [[3.45, 0.16, 0.04], [0.22, 3.91, 0.26], [0.05, 0.25, 3.49]]}, {"site": "O1", "mean": -2.54, "tensor": [[-2.37, -0.04, 0], [-0.04, -2.77, 0.2], [0.03, 0.3, -2.48]]}, {"site": "O2", "mean": -2.5, "tensor": [[-2.36, 0.36, 0.04], [0.28, -2.74, -0.04], [0.02, 0.01, -2.39]]}, {"site": "O3", "mean": -2.61, "tensor": [[-2.57, -0.34, 0.02], [-0.3, -2.88, 0.01], [-0.03, 0.03, -2.39]]}, {"site": "O4", "mean": -2.57, "tensor": [[-2.88, 0.2, -0.25], [0.17, -2.44, 0.18], [-0.21, 0.16, -2.4]]}, {"site": "O5", "mean": -2.57, "tensor": [[-2.42, -0.01, 0], [0, -2.84, -0.39], [0.04, -0.41, -2.46]]}, {"site": "O6", "mean": -2.54, "tensor": [[-2.29, 0.16, -0.22], [0.19, -2.45, 0.25], [-0.27, 0.26, -2.87]]}, {"site": "O7", "mean": -2.59, "tensor": [[-2.47, -0.1, -0.2], [-0.16, -2.45, -0.13], [-0.24, -0.17, -2.85]]}, {"site": "O8", "mean": -2.55, "tensor": [[-2.83, -0.24, -0.26], [-0.21, -2.45, -0.17], [-0.22, -0.1, -2.37]]}, {"site": "O9", "mean": -2.54, "tensor": [[-2.41, -0.07, 0.17], [-0.05, -2.38, 0.23], [0.19, 0.14, -2.84]]}, {"site": "O10", "mean": -2.46, "tensor": [[-2.65, 0.12, 0.2], [0.22, -2.34, 0.02], [0.13, 0.02, -2.39]]}, {"site": "O11", "mean": -2.63, "tensor": [[-3.02, -0.14, 0.22], [-0.18, -2.45, 0.12], [0.2, 0.14, -2.42]]}, {"site": "O12", "mean": -2.53, "tensor": [[-2.41, 0.02, 0.15], [0.02, -2.38, -0.18], [0.22, -0.11, -2.81]]}], "infrared_active_frequencies_cm-1": [88, 89, 93, 96, 99, 99, 102, 102, 105, 107, 116, 118, 126, 129, 131, 132, 135, 138, 140, 142, 143, 147, 152, 154, 157, 161, 170, 170, 172, 181, 188, 189, 193, 193, 200, 203, 206, 207, 211, 213, 215, 218, 242, 247, 251, 253, 258, 259, 266, 269, 271, 274, 277, 277, 280, 281, 285, 286, 287, 290, 292, 294, 295, 299, 300, 302, 304, 306, 308, 310, 311, 312, 314, 317, 319, 321, 324, 328, 332, 338, 340, 343, 345, 347, 358, 360, 363, 369, 371, 379, 385, 387, 389, 390, 398, 401, 406, 407, 415, 427, 427, 429, 485, 489, 490, 498, 520, 521, 523, 523, 532, 534, 545, 549, 552, 556, 556], "permittivity_that_each_adds": [0.0, 0.0, 0.01, 0.01, 0.01, 0.0, 0.0, 0.0, 0.0, 0.01, 0.0, 0.0, 0.0, 0.05, 0.02, 0.05, 0.0, 0.0, 0.06, 0.04, 0.0, 0.0, 0.02, 0.0, 0.0, 0.0, 0.03, 0.03, 0.03, 0.0, 0.01, 0.05, 0.0, 0.09, 0.08, 0.0, 0.15, 0.03, 0.13, 0.0, 0.0, 0.02, 0.79, 0.59, 0.24, 0.14, 0.22, 0.07, 0.0, 0.15, 0.84, 1.91, 0.13, 0.49, 0.04, 0.0, 0.04, 0.49, 0.06, 0.08, 0.1, 0.48, 0.08, 0.1, 0.59, 0.04, 0.31, 0.0, 0.1, 0.35, 0.0, 0.34, 0.58, 0.59, 0.08, 0.02, 0.03, 0.05, 0.0, 0.01, 0.02, 0.0, 0.02, 0.0, 0.02, 0.05, 0.0, 0.01, 0.04, 0.01, 0.0, 0.0, 0.0, 0.0, 0.01, 0.01, 0.03, 0.01, 0.0, 0.0, 0.0, 0.0, 0.0, 0.0, 0.0, 0.0, 0.02, 0.01, 0.02, 0.0, 0.0, 0.0, 0.0, 0.0, 0.0, 0.0, 0.0], "other_optical_frequencies_cm-1": [], "highest_polar_longitudinal_frequency_cm-1": 580}, "measured": ["Measured on LaYO3 (Pnma): static permittivity 29 (film, La2O3 and Y2O3 combined 1:1)."], "structure": {"cell": {"a": 15.567, "b": 10.954, "c": 11.018, "beta": 134.92}, "sites": [["La", "2a", 0, 0, 0], ["La", "2a", 0, 0.4953, 0], ["La", "4c", 0.0269, 0.7777, 0.7741], ["La", "4c", 0.0336, 0.278, 0.2872], ["La", "4c", 0.2481, 0.0284, 0.9665], ["Y", "2b", 0, 0.0614, 0.5], ["Y", "2b", 0, 0.559, 0.5], ["Y", "4c", 0.2437, 0.7788, 0.7382], ["Y", "4c", 0.2484, 0.2778, 0.7458], ["Y", "4c", 0.2487, 0.5279, 0.5343], ["O", "4c", 0.1081, 0.9092, 0.6978], ["O", "4c", 0.1137, 0.411, 0.5221], ["O", "4c", 0.1156, 0.6517, 0.0206], ["O", "4c", 0.1182, 0.1801, 0.7449], ["O", "4c", 0.1216, 0.1498, 0.2201], ["O", "4c", 0.122, 0.6713, 0.4853], ["O", "4c", 0.1276, 0.3681, 0.995], ["O", "4c", 0.1301, 0.8788, 0.2712], ["O", "4c", 0.1473, 0.6387, 0.769], ["O", "4c", 0.1534, 0.1329, 0.5233], ["O", "4c", 0.1536, 0.9119, 0.0278], ["O", "4c", 0.1591, 0.4181, 0.2934]], "relaxed_in": "r²SCAN", "starting_structure": "a guess, made by putting other elements into another crystal's structure, and relaxing or resizing it with learned potentials"}, "ground_state": {"method": "r²SCAN", "program": "dft", "energy_above_hull_meV_per_atom": 29, "magnetic_order": "none"}, "notes_on_the_results": {"notes": ["Of the 11.4 that the ions add to the mean permittivity, 1.91 comes from the vibration at 274 cm⁻¹ (kinetic energy 83% O and 12% Y). The lowest vibration that adds 0.1 or more is at 206 cm⁻¹ (61% Y, 20% O and 19% La), and adds 0.15. The polar vibrations' mean frequency, weighted by what each adds and taken over inverse squares, is 264 cm⁻¹.", "The lowest optical vibration's kinetic energy is 86% La, and the highest one's 97% O.", "The remaining notes are on the crystal's structure and ground state.", "Another structure of this formula, one from the Materials Project in space group Pnma, lies 13 meV per atom below the crystal."]}, "run_times": {"this_property": ["r²SCAN DFPT Γ-point phonons, permittivity and Born charges with their ground state (40 atoms, 16 k-points, further k-points of its own for the field's response): 2.9 min on 16 vCPUs (AMD EPYC)."]}}